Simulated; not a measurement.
{"property": "XPS core-level shifts at a defect", "host": "bixbyite In₂O₃", "formula": "In2O3", "space_group": "Ia-3", "defect": "Si on a site of In next to Si on a site of In", "symbol": "Si_In–Si_In(+2)", "charge": 2, "series": ["Core-level shifts of Si in bixbyite In₂O₃", "Core-level shifts of the host's atoms around a guest on a site of In next to Si on a site of In in bixbyite In₂O₃"], "method": "Every value is calculated by DFT, and not measured, in the plane-wave PAW program VASP 6.6.1. The cell has 160 sites, on a lattice from r²SCAN in our DFT code, with one mean-value k-point, a cutoff of 410 eV and the PAW files In_d, O and Si_GW. The start is the lowest state of this charge in an earlier search of many sites, shapes and spins, in r²SCAN and HSE06. Its relaxation is in the meta-GGA r²SCAN, as a closed shell. That state's bonds, charges and core levels are used to choose at most three atoms, within 5.5 Å of the defect. On that structure, r²SCAN, the screened hybrid HSE06 and the GGA PBEsol give each one's binding energy as the difference of two total energies (ΔSCF), without and with a whole core hole. Its electron leaves the cell, the valence electrons relax, and the atoms and the other core electrons are held. The hole has no spin, and there is no spin–orbit coupling. Such an energy holds a constant of the PAW file, so only its shift is given, from a reference in the same supercell. Our own code aligns each cell with the perfect one by its far atoms' core levels, and takes out the potential of a charged defect's images, as Kumagai and Oba's point charges (Phys. Rev. B 89, 195205) in the crystal's calculated static permittivity. Bader charges are from critic2, with the smooth valence density summed in the whole density's basins, so they can differ from all-electron ones. The warm-ups start from neutral atoms' density, which in a charged cell draws a harmless warning from VASP's mixer (BRMIX).", "definitions": "A positive shift is to a higher binding energy. It's that between two peaks of one sample, with one Fermi level, in the limit of few defects. A defect that moves the Fermi level also moves all the peaks together, which isn't counted. A charged defect's own potential is counted, with no screening by free carriers or by a nearby defect of the other sign. The initial-state part is from the Kohn–Sham core level in the ground state, and the screening part is the rest, which is negative where the electrons screen the hole better than at the reference. The final state is the one that an SCF with a closed shell reached, and there are no satellites, widths or intensities. Few atoms lie beside a dilute defect, so a shift doesn't show that its peak could be seen. A small v is a vacancy.", "lab_check": "This method missed its lab check, whose mark was a mean miss of 25%. On 36 shifts of a host's atom with one or two known bonds changed, r²SCAN's mean miss was 0.63 eV, or 56% of the measured shifts' mean size (59% in HSE06 and 52% in PBEsol). Of the 34 that were measured at 0.3 eV or more, it gave 33 the right sign and 1 almost no shift, but it gave the smaller shift of Si–H in silicon the wrong sign. All are lines of O, C, Si, Ge or As, so no metal's line was checked, and none was measured at a lone defect in a bulk crystal. They are of the same bond at a surface, at an interface or in a film, where its strain, screening and charge differ. Our shift was too large in 13 of the 14 where our defect was charged (mostly O–H), and too small in 15 of the 22 where it was neutral. On 6 shifts between two forms of a guest, mostly in heavily doped or implanted samples, r²SCAN's mean miss was 2.55 eV (89%), with every sign right. Most of that miss is from two shifts in SiO₂ between forms of opposite charge, which it made about 2.5 times too large.", "known_error": "In our tests in r²SCAN, a cell about twice as large moved 35 shifts at 16 charged defects by a mean 0.02 eV (1.5% of their mean size) and at most 0.08, and 12 shifts at 6 neutral ones by a mean 0.04 eV (6%) and at most 0.15, at a deep defect in silicon. A cutoff of 600 eV with harder PAW files for the light elements moved 20 shifts by a mean 0.01 eV (0.7%). Like atoms' core levels in the perfect cells differ by up to 0.04 eV, and mostly by under 0.01, so a shift of under 0.1 eV means little. Searching 61 defects again, with three times the random moves, found a lower state at 7 of their 183 stable charges (4%).", "notes": ["In our tests on a few gas molecules, the frozen core of this PAW file for Si made Si 2p shifts about 10% larger than all-electron ΔSCF's in PySCF with bonds to F or Cl, and about 20% with bonds to O."], "lines": [{"line": "Si 2p", "atom": "Si1", "which": "the defect's own Si", "neighbours_in_r²SCAN": "4 O at 1.65 to 1.69 Å", "Bader_charge_in_r²SCAN_e": 3.17, "against": "the line of Si_In(+1) in the same crystal", "shift_eV": {"r²SCAN": -0.31, "HSE06": -0.34, "PBEsol": -0.31}, "agreement_between_methods": "The three methods agree on the sign. They span 0.03 eV, or 9% of their mean size.", "parts_in_r²SCAN_eV": {"initial_state": -0.64, "screening": 0.33}, "alignment_and_images_included_in_r²SCAN_eV": 0.2, "reference_sites_in_r²SCAN": [{"neighbours": "6 O at 1.86 Å", "Bader_charge_e": 3.18}]}, {"line": "Si 2p", "atom": "Si2", "which": "the defect's own Si", "neighbours_in_r²SCAN": "4 O at 1.66 to 1.69 Å", "Bader_charge_in_r²SCAN_e": 3.16, "against": "the line of Si_In(+1) in the same crystal", "shift_eV": {"r²SCAN": -0.26, "HSE06": -0.28, "PBEsol": -0.27}, "agreement_between_methods": "The three methods agree on the sign. They span 0.02 eV, or 7% of their mean size.", "parts_in_r²SCAN_eV": {"initial_state": -0.58, "screening": 0.32}, "alignment_and_images_included_in_r²SCAN_eV": 0.2, "reference_sites_in_r²SCAN": [{"neighbours": "6 O at 1.86 Å", "Bader_charge_e": 3.18}]}, {"line": "O 1s", "atom": "O10", "which": "the O whose bonds the defect changes most, or one of several such, which is on or near a site of its own, 1.7 Å from the nearest part of the defect", "neighbours_in_r²SCAN": "1 Si at 1.69 Å and 2 In at 2.35 to 2.48 Å", "Bader_charge_in_r²SCAN_e": -1.49, "against": "the line of O in the perfect crystal", "shift_eV": {"r²SCAN": 1.14, "HSE06": 1.13, "PBEsol": 1.02}, "agreement_between_methods": "The three methods agree on the sign. They span 0.12 eV, or 11% of their mean size.", "parts_in_r²SCAN_eV": {"initial_state": 0.8, "screening": 0.34}, "alignment_and_images_included_in_r²SCAN_eV": 0.41, "reference_sites_in_r²SCAN": [{"neighbours": "4 In at 2.13 to 2.23 Å", "Bader_charge_e": -1.29}]}], "structure_in_r²SCAN": {"shape": "One Si lies 0.37 Å from a 6-fold site of In, with 4 O at 1.65 to 1.69 Å. One Si lies 0.37 Å from a 6-fold site of In, with 4 O at 1.66 to 1.69 Å. Those two atoms are 3.65 Å apart. The site of In that holds Si is of kind 2 of 2, which has 6 O at 2.13 to 2.23 Å in the perfect crystal. The site of In that holds Si is of kind 2 of 2, which has 6 O at 2.13 to 2.23 Å in the perfect crystal.", "largest_force_eV_per_Å": 0.04, "nearest_and_most_shifted_atoms": {"columns": "atom, x, y and z (Å from the defect's middle), Bader charge (e), and initial-state shift (eV; In 3d, O 1s and Si 2p) from its own site in the perfect crystal, or for one of the defect's own atoms from its reference", "rows": ["Si1 0.020 -1.277 1.304 +3.17 -0.64", "Si2 -0.019 1.278 -1.303 +3.16 -0.58", "O3 1.206 -0.467 0.484 -1.48 +0.48", "O4 -1.200 0.577 -0.365 -1.49 +0.41", "O5 -0.902 2.358 -2.230 -1.48 +0.89", "O6 0.986 -2.213 2.316 -1.48 +0.88", "O7 -0.836 -0.219 2.299 -1.49 +0.88", "O8 -0.817 -2.207 0.165 -1.49 +0.82", "O9 0.955 2.287 -0.359 -1.48 +1.04", "O10 1.115 0.414 -2.218 -1.49 +0.80", "O11 -1.382 -0.418 -2.893 -1.26 -0.07", "O12 -1.704 -2.881 2.685 -1.26 -0.14", "In13 -2.557 1.230 -3.487 +1.94 +0.37", "In14 -0.056 -3.497 3.854 +1.95 +0.27", "In15 2.511 1.237 0.959 +1.96 +0.64", "In16 -2.404 -1.182 -1.242 +1.93 +0.96", "In17 2.400 -1.253 -1.177 +1.95 +0.90", "In18 -2.392 1.198 1.468 +1.94 +1.00", "In19 0.043 1.582 3.789 +1.92 +0.92", "In20 0.030 -4.120 -1.217 +1.92 +0.96", "O21 1.024 -2.543 -2.202 -1.26 +0.93"]}, "references": {"Si_In(+1)": "One Si lies on a 6-fold site of In, with 6 O at 1.86 Å. The site of In that holds Si is of kind 1 of 2, which has 6 O at 2.18 Å in the perfect crystal."}, "primitive_cell_Å": ["5.0785 5.0785 5.0785", "5.0785 -5.0785 -5.0785", "-5.0785 5.0785 -5.0785"], "supercell_matrix": [[-1, 1, 0], [-1, -1, -2], [-1, -2, -1]], "nearest_image_Å": 14.4}, "run_times": ["r²SCAN relaxation in VASP, with core levels and a triplet's single point, 2 runs (160 atoms): 1,336 to 1,347 s each on 16 vCPUs (AMD EPYC, Intel Xeon).", "r²SCAN relaxation of the perfect cell in VASP, with core levels and Bader charges (160 atoms): 545 s on 16 vCPUs (AMD EPYC).", "r²SCAN single point in VASP, and its Bader charges in critic2, 3 runs (160 atoms): 360 to 965 s each on 16 vCPUs (AMD EPYC).", "r²SCAN single points without a core hole and with each, in VASP, from a semilocal warm-up, 3 runs (160 atoms): 712 to 1,926 s each on 16 vCPUs (AMD EPYC, Intel Xeon).", "HSE06 single point without a core hole, in VASP, from a semilocal warm-up, 3 runs (160 atoms): 1,614 to 2,853 s each on 16 vCPUs (AMD EPYC, Intel Xeon).", "HSE06 single point with a core hole, in VASP, from a semilocal warm-up, 5 runs (160 atoms): 1,816 to 3,102 s each on 16 vCPUs (AMD EPYC, Intel Xeon).", "PBEsol single points without a core hole and with each, in VASP, from a semilocal warm-up, 3 runs (160 atoms): 420 to 1,496 s each on 16 vCPUs (AMD EPYC, Intel Xeon).", "PBEsol single point without a core hole, in VASP, from a semilocal warm-up (160 atoms): 215 s on 16 vCPUs (AMD EPYC)."]}